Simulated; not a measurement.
{"fragment": "CHOH", "formula": "CH2O", "covered_by": "(EtCp)*, 3 in the cell, or 1.9 a nm²", "abbreviations": {"EtCp": "ethylcyclopentadienyl, C7H9"}, "face": "Ir(111)", "about": "Part of a network of reactions for the thermal atomic layer deposition of Ir on itself. The slab was cut from the crystal at rev-vdW-DF2's lattice (a = 3.859 Å), and is 11.1 Å thick, with its lowest 67% of atoms held. In rev-vdW-DF2's tests of this slab with Cl, CO and an adatom, a finer k-mesh than the energies' moved an energy of adsorption by up to 0.02 eV (1.0%), a wider cell (where the site was the same) by 0.05 eV (2.3%), and more held layers by 0.06 eV (2.9%), where the percentages are of those energies' mean size.", "method": "Plane-wave PAW DFT in our DFT code. rev-vdW-DF2 made the structures and vibrations, from starts that learned potentials proposed, and r²SCAN+rVV10, optB88-vdW and RPBE are single points on those structures. optB88-vdW is close kin to rev-vdW-DF2, so their agreement shows little. RPBE has no dispersion, so it binds large fragments too weakly, to the slab and to each other. A star marks what is adsorbed. Energies are electronic, with no zero-point energy unless they say so. PET-MAD ran with D3 dispersion. The slab is Ir150, with its lowest 100 atoms held, in a cell of 1.61 nm² by 30 Å, with a dipole correction. Its k-mesh is 2×2 shifted for structures and 3×3 shifted for energies, which are extrapolated from a Gaussian smearing of 0.2 eV. Each energy had a search for lower electronic states. rev-vdW-DF2's also tested for a magnet, and the other methods have spin only where it found one. In a bond or a structure the slab's atoms are marked (s) and the layer's (l), and z is from the slab's highest atom under the layer alone. Atoms count as bonded within 1.22 times the sum of their covalent radii plus 0.1 Å, and hollows of different stacking aren't told apart. Wavenumbers are with the slab held still, so by the reduced mass the stretch of a bond to one of its atoms is too low, by up to about half where that atom is much the lighter. The layer is held still too, so the stretch of a heavy atom's bond to one of its light atoms can be several times too low. The layer's copies are spectators, and whatever the equation names is added to them. Every structure has that same count, which stay whole on the slab but are arranged anew, and its energy is taken against the layer alone, as its own search arranged it, which needn't be the lowest way. What is added can squeeze the spectators into the rest of a small cell, which can cost more than on a wide face at this coverage. Only a metal atom that is added, bare or in a complex, may bond to spectators, and not if one of its ligands is their like. Any other bond to one counts as another species, and so as another step. Whether such a layer would form, or last at a process's temperature, isn't tested here.", "the_layer_alone_in_rev-vdW-DF2": {"copies_by_their_bonds": {"C to 1 Ir (×5)": 3}}, "known_errors": ["Against 9 binding energies of H, O and small molecules on Ru, Rh and Ir, derived from measurements, the mean absolute error was 0.33 eV (29% of the mean size) in rev-vdW-DF2, 0.49 (43%) in r²SCAN+rVV10, 0.33 (29%) in optB88-vdW and 0.29 (25%) in RPBE. In rev-vdW-DF2, all of them were too strong. RPBE's error is mostly that of NH₃ and two alkanes, which it binds too weakly or not at all. In rev-vdW-DF2, 7 differences between them of over 0.2 eV (0.61 on average) were 25% off, and 100% had the right sign. So rev-vdW-DF2 missed our pass mark (0.2 eV and 25%, with differences under 50% off and 85% right in sign). Trends between faces are barely tested. No measured case had a halogen, a precursor or a large ligand, or was on Mo or a compound.", "That check is of clean faces. Among spectators only two values were checked, water's binding among O on Ru and CO's barrier to burning among O on Rh (with 0.44 of a layer, against the measured 0.5), and the mean absolute error was 0.18 eV (20% of the mean size) in rev-vdW-DF2, 0.33 (37%) in r²SCAN+rVV10, 0.18 (21%) in optB88-vdW and 0.27 (30%) in RPBE. These are too few for a pass.", "A lower arrangement may exist. A fragment that is no step's reactant has seldom had such a start.", "Of 161 random states and tops on covered faces, a search twice as long from another seed found one lower by over 0.1 eV for 29 (18%), by 1.12 eV at most, and only a higher one for 25. It found one for 1 of the 2 that had none.", "In 14 random cases with no spin in the narrower cells, VASP's r²SCAN+rVV10 gave the saddles' heights over their two ends within 0.008 eV of this program's on average (1.0% of their mean size), and 0.04 eV at worst."], "search": "The learned potential PET-MAD relaxed 73 starts, and then 32 changes to the lowest. Some were set aside, as it broke up (4 starts); it bonded to a spectator (4 starts); a spectator broke up (1 start). Another learned potential relaxed the lowest again. DFT relaxed 4 of the proposed structures.", "reaction": "CH4(g) + H2O(g) → CHOH* + 2 H2(g)", "its_energy_eV": {"covered": {"rev-vdW-DF2": 1.13, "r²SCAN+rVV10": 1.2, "optB88-vdW": 1.08, "RPBE": 1.78, "range": "0.70 eV, 54% of their mean size (0.12 eV without RPBE)", "signs": "agree"}, "clean": {"rev-vdW-DF2": 0.93, "r²SCAN+rVV10": 0.97, "optB88-vdW": 0.92, "RPBE": 1.55}}, "rise_from_the_clean_face_eV": {"rev-vdW-DF2": 0.19, "r²SCAN+rVV10": 0.24, "optB88-vdW": 0.16, "RPBE": 0.23, "range": "0.08 eV, 39% of their mean size (0.08 eV without RPBE)", "signs": "agree"}, "in_rev-vdW-DF2": {"bonded": "C to 1 Ir", "bonded_on_the_clean_face": "C to 1 Ir", "bonds_to_the_slab_Å": {"C1–Ir(s)": [1.89]}, "own_bonds_Å": {"C1–H2": 1.1, "C1–O3": 1.33, "O3–H4": 1.01}, "bader_charge_e": -0.0, "bader_charges_e": {"C1": 0.5, "H2": 0.05, "O3": -1.09, "H4": 0.54}, "work_function_eV": {"the_layer_alone": 3.85, "with_it": 3.85}, "wavenumbers_cm-1": "79 102 157 341 652 691 899 1171 1200 1380 2951 3040", "to_the_nearest_spectators_Å": ["C1–H(l) 2.69", "O3–H(l) 3.10", "H4–H(l) 3.50"], "structure_Å": "C1 0.00 0.00 1.89; H2 -0.88 -0.17 2.53; O3 1.04 0.32 2.65; H4 1.82 0.45 2.03; Ir(s) -0.01 -0.16 0.00; H(l) 1.38 -2.22 2.52; H(l) -0.01 3.22 2.40; H(l) 5.20 -0.29 2.53"}, "notes": ["Some of the clean face's values are from a cell of another width."], "run_times": ["a search for a fragment's layers with the learned potential PET-MAD (262 atoms): 4,219 s on 16 vCPUs (AMD EPYC).", "anneals by molecular dynamics, and relaxations with a learned potential, and not DFT (198 atoms): 129 s on one shared H100.", "relaxations with a learned potential, and not DFT, 2 runs (198 to 202 atoms): 1 to 2 s each on one shared H100.", "rev-vdW-DF2 relaxation of a slab in our DFT code, 8 runs (198 to 202 atoms): 288 to 1,844 s each on 16 vCPUs (AMD EPYC, Intel Xeon).", "a run of our DFT code that needed more memory, 2 runs (198 atoms): 354 to 375 s each on 16 vCPUs (AMD EPYC).", "rev-vdW-DF2 single point on a slab in our DFT code, with a search for lower electronic states, 3 runs (198 to 202 atoms): 757 to 1,542 s each on 32 vCPUs (AMD EPYC).", "a search for a fragment's poses with the learned potential PET-MAD (154 atoms): 372 s on 16 vCPUs (Intel Xeon).", "a search for a fragment's poses among spectators with the learned potential PET-MAD (202 atoms): 911 s on 16 vCPUs (AMD EPYC).", "r²SCAN+rVV10 single point on a slab in our DFT code, with a search for lower electronic states (198 atoms): 1,107 s on 16 vCPUs (AMD EPYC).", "optB88-vdW single point on a slab in our DFT code, with a search for lower electronic states (198 atoms): 340 s on 16 vCPUs (AMD EPYC).", "RPBE single point on a slab in our DFT code, with a search for lower electronic states (198 atoms): 311 s on 16 vCPUs (AMD EPYC).", "rev-vdW-DF2 single point on a slab in our DFT code, with a search for lower electronic states (198 atoms): 130 s on 16 vCPUs (AMD EPYC).", "rev-vdW-DF2 force constants of an adsorbate by finite differences in our DFT code (202 atoms): 1,411 s on 16 vCPUs (AMD EPYC).", "r²SCAN+rVV10 single point on a slab in our DFT code, with a search for lower electronic states (202 atoms): 443 s on 32 vCPUs (AMD EPYC).", "optB88-vdW single point on a slab in our DFT code, with a search for lower electronic states (202 atoms): 213 s on 32 vCPUs (Intel Xeon).", "RPBE single point on a slab in our DFT code, with a search for lower electronic states (202 atoms): 240 s on 32 vCPUs (AMD EPYC)."]}